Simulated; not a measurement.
{"property": "core-level binding energies and their shifts (XPS)", "surface": "hydroxylated rutile SnO₂(110), with 4.7 terminal OH and 4.7 bridging OH per nm²", "species": "What this step leaves on the surface.", "step": "First ligand exchange, on hydroxylated rutile SnO₂(110), with 4.7 terminal OH and 4.7 bridging OH per nm²: GaMe₃ binds at O–H and loses Me as CH₄", "equation": "O–H* + GaMe₃ → O–GaMe₂* + CH₄", "notation": "A star marks what is bound to the surface. Me is methyl.", "molecules": ["GaMe₃, trimethylgallium (TMGa)", "CH₄, methane"], "structure_from": "r²SCAN+rVV10 in our DFT code relaxed it, after a search with a learned potential. In that functional the step's energy is -2.10 eV, where a negative one is downhill. That doesn't show that the step occurs, and the product may have lower forms.", "series": ["Core levels after a step on several surfaces: GaMe₃ binds at X–H and loses Me as CH₄, changing the surface", "Core levels after a step on hydroxylated rutile SnO₂(110), with 4.7 terminal OH and 4.7 bridging OH per nm²: MMe₃ binds at O–H and loses Me as CH₄, changing the central atom M", "Core levels after a step on hydroxylated rutile SnO₂(110), with 4.7 terminal OH and 4.7 bridging OH per nm²: GaL₃ binds at O–H and loses L as HL, changing the ligand L", "Core levels after a step on hydroxylated rutile SnO₂(110), with 4.7 terminal OH and 4.7 bridging OH per nm²: GaMe₃ loses one Me after another, the first as it arrives from the gas, changing the number of ligands already lost"], "slab": "The slab was cut from the bulk crystal, with 4 trilayers, of which the lowest 2 are held. Water was split on it, at places that were sought with the learned potential PET-MAD and ranked in r²SCAN+rVV10. Its back has the same ending, which is held too. Here its cell has 108 O, 48 Sn, 29 H, Ga and 2 C in all, on 1.29 nm², which makes 0.78 of the added species per nm². Binding on this face changes with the number of layers. On the bare slab, split water is bound about 0.1 eV (6%) more weakly than with five or six.", "definition": "A binding energy is the energy that takes one electron out of that atom's core shell, with the other electrons relaxed and the nuclei held, as in the main line of an X-ray photoelectron spectrum (XPS). It counts from the clean face's vacuum level, with the substrate's own lines held where they are on the clean face, as spectra are aligned in practice. A measured spectrum counts from the sample's Fermi level, and so lies several eV lower, so it's the distances between the lines here, the substrate's included, that compare with one. A shift is this line less the other, so that a positive one is a higher binding energy. Its initial-state part is the change in the depth of the shell's Kohn–Sham level without a hole, and its final-state part is the rest, which is negative where the hole is better screened. Satellites, multiplets and vibrations are left out.", "method": "Plane-wave PAW DFT in VASP 6.6.1, in r²SCAN, HSE06 and PBEsol, all on that one structure, with a cutoff of 450 eV, real-space projectors, Gaussian smearing of 0.05 eV, the Γ point, and the Coulomb kernel cut off across the vacuum. The PAW files are O, Sn_d, H, Ga_d and C. Each energy is the difference of two self-consistent total energies, with and without the hole (ΔSCF). The hole is spherical and has no spin, and the rest of the core is frozen. The runs have no spin. The electron leaves the slab. Our own classical correction turns the thin slab, with a hole in every cell, into a thick solid with one hole. It treats the hole as a charge in a layered dielectric (after Komsa and Pasquarello, Phys. Rev. Lett. 110, 095505, 2013), whose permittivity is the slab's own answer to a field in r²SCAN. With a hole the bands' fillings are held, with few or no empty bands, so VASP's warnings of too few bands and of their order are expected. The energy is minimised until a step gains under 3 meV, or for at most 16 steps (twice, if those still gain over 30), in PBEsol from the ground state's orbitals, and then in each other functional from the last one's. That aims at the state which grows out of the ground state, though where the hole pulls an empty level down, electrons can drift into it. Charges are Bader's, from critic2, and count the hole's own. They're only a rough guide to a shift, since a hole makes its atom's basin swell, and the border between two atoms of one element moves easily. So a species' gain of Bader electrons overstates what the hole draws from the slab, most of all where its atom is bonded to the surface. A bond here is a distance within about 0.4 Å of the sum of two covalent radii.", "scale": "The calculation gives only differences, so each functional is made to match one measured line of each element, which no shift depends on: Ga 2p3/2 at 1116.4 eV from the Fermi level in gallium (as given by the X-Ray Data Booklet), with HSE06 made to match r²SCAN on GaMe3 gas instead; C 1s at 290.84 eV in CH4 gas (as given by Wang and Chong, 2025); O 1s at 539.9 eV in H2O gas (as given by Ozaki et al., 2016); Sn 3d5/2 at 484.9 eV from the Fermi level in white tin (as given by the X-Ray Data Booklet), with HSE06 made to match r²SCAN on SnMe4 gas instead. ", "known_errors": "Our lab check was on OH, water and small molecules on oxides, half of them on TiO₂. r²SCAN missed 14 measured shifts between two lines of one element in one sample by 0.30 eV on average, or 11% of their mean size (HSE06 by 0.31 eV and PBEsol by 0.29 eV), and by 1.1 at most, and had the right sign in 14 of the 14 of 0.2 eV or more. It missed 4 distances between lines of unlike elements by 0.34 eV on average, or 0.16% (HSE06 by 0.26 eV and PBEsol by 0.53 eV), and by 0.5 at most. That met our own marks. It had no case like this one, with such a species on this sort of substrate, so these values' errors may be larger. The scale of Ga and Sn is set in a metallic crystal, and carries over to other materials less well. On such scales r²SCAN's binding energies of gases were off from measurements by -0.1 to +0.1 eV for Sn, -1.2 to -0.3 eV for Ti, -1.1 to -0.3 eV for Cr, +0.3 to +0.4 eV for Fe and +0.2 to +0.9 eV for Co (at most 0.3%), and no other element was tested. A distance between such a line and another element's has that error too, and shifts between like compounds should be surer. On the molecules by which we chose the PAW files, r²SCAN's shifts differed on average from those of all-electron PySCF, whose whole core relaxes, by 0.04 eV for Ga (2%; 4 molecules; 0.29 eV in the final-state part alone), 0.05 eV for C (1%; 10 molecules; 0.03 eV in the final-state part alone), 0.03 eV for O (2%; 8 molecules; 0.05 eV in the final-state part alone) and 0.03 eV for Sn (1%; 5 molecules; 0.17 eV in the final-state part alone). In tests on a few insulators and semiconductors, a line moved by 0.03 eV on average and 0.16 at most with the holes twice as far apart, at the same coverage (21 holes, in PBEsol); by 0.03 eV on average and 0.10 at most with a thicker slab (9 holes, in PBEsol); by 0.01 eV on average and 0.08 at most with a finer k-mesh (15 holes, in PBEsol); by 0.03 eV on average and 0.13 at most with a cutoff of 600 eV and exact projectors (9 holes, in r²SCAN). Between our thin slabs of one compound, the distance of the substrate's own lines from each other varies by up to about 0.4 eV (0.7 in SrTiO₃). No shift of a surface species from a free molecule was checked against measurements, and such a one also has the error of the face's vacuum level. The lines are for this coverage, and include the field of the species in the other cells. In three PBEsol tests outside metals, a quarter of the coverage moved a line by 0.14 to 0.37 eV, or 14 to 27% of the species' change to the vacuum level. A line also depends on its structure: bonds 0.02 Å shorter moved one molecule's Hf 4f by 0.22 eV.", "substrate": {"about": "Its own lines are of a hole on one atom near the clean slab's middle, which is only 7 Å under its outermost atoms, moved by their initial-state shifts to the mean of that element's atoms there.", "binding_energy_eV": {"Sn 3d5/2": {"r²SCAN": 492.1, "HSE06": 492.29, "PBEsol": 491.76}, "O 1s": {"r²SCAN": 536.0, "HSE06": 536.03, "PBEsol": 535.94}}, "electronic_permittivity_in_the_slab's_middle_in_r²SCAN": 3.9, "change_of_the_vacuum_level_from_the_clean_face's_in_r²SCAN_eV": -0.08}, "lines": [{"line": "Ga 2p3/2", "atom": "Ga1", "which_is": "Ga in C2H6Ga, bonded to 2 C, and to 2 O of the surface", "atoms_like_it_with_itself": 1, "bond_lengths_ang": {"C": [1.96, 1.96], "surface O": [1.95, 2.03]}, "height_over_the_clean_face's_outermost_heavy_atom_ang": 1.0, "binding_energy_eV": {"r²SCAN": 1122.27, "HSE06": 1122.34, "PBEsol": 1122.07}, "shifts": [{"from": "free GaMe3's Ga bonded to 3 C", "eV": {"r²SCAN": -0.89, "HSE06": -0.82, "PBEsol": -1.0}, "initial-state_part_in_r²SCAN_eV": 0.12, "final-state_part_in_r²SCAN_eV": -1.01}], "in_r²SCAN": {"bader_charge_without_and_with_the_hole_e": [1.48, 1.8], "species'_gain_of_bader_electrons_with_the_hole": 0.26, "correction_for_the_hole's_images_already_included_eV": 3.27}}, {"line": "C 1s", "atom": "C2", "which_is": "C in C2H6Ga, bonded to 3 H and Ga", "atoms_like_it_with_itself": 2, "bond_lengths_ang": {"H": [1.09, 1.09, 1.09], "Ga": [1.96]}, "height_over_the_clean_face's_outermost_heavy_atom_ang": 2.0, "binding_energy_eV": {"r²SCAN": 288.62, "HSE06": 288.66, "PBEsol": 288.64}, "shifts": [{"from": "free GaMe3's C bonded to 3 H and Ga", "eV": {"r²SCAN": -0.95, "HSE06": -0.93, "PBEsol": -1.03}, "initial-state_part_in_r²SCAN_eV": 0.11, "final-state_part_in_r²SCAN_eV": -1.06}], "in_r²SCAN": {"bader_charge_without_and_with_the_hole_e": [-0.45, -1.25], "species'_gain_of_bader_electrons_with_the_hole": 0.15, "range_of_the_like_atoms'_initial-state_shifts_from_this_one_eV": [0.0, 0.12], "correction_for_the_hole's_images_already_included_eV": 3.4}}, {"line": "O 1s", "atom": "O3", "which_is": "surface O bonded to H and Sn, and to Ga of the species", "atoms_like_it_with_itself": 1, "bond_lengths_ang": {"H": [0.97], "Sn": [2.1], "species Ga": [2.03]}, "hydrogen_bonds": ["donated to O, 2.20 Å from the H"], "height_over_the_clean_face's_outermost_heavy_atom_ang": 0.1, "binding_energy_eV": {"r²SCAN": 537.27, "HSE06": 537.28, "PBEsol": 537.14}, "shifts": [{"from": "the substrate's own line", "eV": {"r²SCAN": 1.26, "HSE06": 1.25, "PBEsol": 1.19}, "initial-state_part_in_r²SCAN_eV": 0.3, "final-state_part_in_r²SCAN_eV": 0.96}], "in_r²SCAN": {"bader_charge_without_and_with_the_hole_e": [-1.28, -0.81], "correction_for_the_hole's_images_already_included_eV": 3.11}}, {"line": "O 1s", "atom": "O4", "which_is": "surface O bonded to 2 Sn, and to Ga of the species", "atoms_like_it_with_itself": 1, "bond_lengths_ang": {"Sn": [2.05, 2.06], "species Ga": [1.95]}, "height_over_the_clean_face's_outermost_heavy_atom_ang": -0.7, "binding_energy_eV": {"r²SCAN": 536.02, "HSE06": 536.04, "PBEsol": 536.01}, "shifts": [{"from": "the substrate's own line", "eV": {"r²SCAN": 0.02, "HSE06": 0.0, "PBEsol": 0.07}, "initial-state_part_in_r²SCAN_eV": -0.11, "final-state_part_in_r²SCAN_eV": 0.13}], "in_r²SCAN": {"bader_charge_without_and_with_the_hole_e": [-1.28, -0.79], "correction_for_the_hole's_images_already_included_eV": 3.02}}], "agreement_of_the_functionals": {"shifts_whose_sign_they_agree_on": 3, "shifts_whose_sign_they_disagree_on": 0, "other_shifts_within_0.1_eV_of_zero_in_one_or_more": 1, "their_mean_span": "0.10 eV, or 13% of the shifts' mean size"}, "clean_face's_top_atoms'_binding_energies_in_r²SCAN_eV": ["O bonded to H and Sn, 0.0 Å deep: 536.67", "O bonded to H and 2 Sn, 0.7 Å deep: 537.29", "O bonded to 3 Sn, 1.8 Å deep: 536.32", "O bonded to 3 Sn, 2.2 Å deep: 536.01", "O bonded to 3 Sn, 3.3 Å deep: 536.24"], "structure": {"about": "In Å, with z along the outward normal. The atoms with lines are numbered, and the rest of the species and the slab's nearest atoms follow.", "cell_ang": [[11.709, 0.0, 0.0], [4.018, 10.997, 0.0], [0.0, 0.0, 28.0]], "atoms": ["Ga1 0.00 0.00 0.00", "C2 1.18 1.22 0.99", "O3 1.16 -1.42 -0.87", "O4 -0.57 0.82 -1.67", "C -1.53 -0.76 0.95", "H -1.80 -1.79 0.71", "H -2.41 -0.14 0.78", "H -1.29 -0.72 2.01", "H 1.02 2.25 0.68", "H 0.91 1.13 2.05", "H 2.24 0.99 0.88", "H 2.06 -1.17 -0.61", "Sn -1.93 0.02 -2.98", "Sn 0.65 1.82 -2.99", "Sn 1.27 -1.81 -2.93", "H -2.70 -1.76 -1.19", "H -0.94 -3.37 -0.47", "H 2.59 1.89 -1.22", "O -1.75 -3.42 -0.99", "O 3.60 0.35 -1.00", "O 2.08 2.62 -1.66", "O -0.70 0.99 -4.30", "H 4.44 0.62 -0.58", "O -3.20 -1.05 -1.66", "O 1.85 0.15 -3.15", "O -0.77 -1.68 -3.06", "O -3.14 1.67 -2.80", "O -0.50 3.51 -2.81", "O 3.34 -2.01 -2.79", "O 0.73 -3.82 -2.76"]}, "run_times": ["the ground state of a slab in VASP, in PBEsol and then r²SCAN and then HSE06, with its answer to a field (188 atoms): 4,584 s on 16 vCPUs (AMD EPYC).", "a core hole of a slab in VASP, in PBEsol and then r²SCAN and then HSE06, 4 runs (188 atoms): 3,209 to 4,730 s each on 16 vCPUs (AMD EPYC)."]}